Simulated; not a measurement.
{"formula": "YAs3O9", "space_group": "Cc", "property": "Pockels effect", "method": {"name": "r²SCAN perturbation theory for χ⁽²⁾, the Raman tensors, the Born charges and the vibrations at Γ, in a clamped cell at 0 K and at low optical frequency", "program": "The DFT code, with our own scripts for combining those by Veithen, Gonze and Ghosez's formula", "known_error": "In our tests on ten bulk crystals with gaps over 1.5 eV in r²SCAN, a main entry was typically 16% from the measured one and 0.6 to 1.3 times it, but three or four times off against films of AlN and GaN, and other entries were rougher."}, "notes": ["r is in Voigt's notation, with x along a, y along b and z normal to both. Symmetry gives the entries that aren't listed, and all change sign in the inverted crystal.", "Each largest value is over all polarisations of the light and directions of the field. The field's sense, which isn't given, is the one that makes r positive, and its parts' signs follow that.", "A field E changes the refractive index n by −n³rE/2.", "The electrons' and the ions' parts are given for the six largest entries only.", "The remaining notes are on the crystal's structure and ground state.", "The gap in r²SCAN is typically 20 to 30% too narrow, by our tests."], "structure": {"cell": {"a": 14.724, "b": 6.96, "c": 10.48, "beta": 128.08}, "sites": [["Y", "4a", 0, 0.2298, 0], ["As", "4a", 0.1464, 0.4187, 0.8317], ["As", "4a", 0.2606, 0.0714, 0.7826], ["As", "4a", 0.3542, 0.3905, 0.6691], ["O", "4a", 0.0558, 0.3177, 0.8525], ["O", "4a", 0.0982, 0.4853, 0.1577], ["O", "4a", 0.1304, 0.0138, 0.6216], ["O", "4a", 0.2212, 0.4001, 0.4761], ["O", "4a", 0.2581, 0.2569, 0.8939], ["O", "4a", 0.3413, 0.1626, 0.7252], ["O", "4a", 0.3435, 0.0946, 0.4151], ["O", "4a", 0.3607, 0.4456, 0.287], ["O", "4a", 0.463, 0.3802, 0.6642]], "relaxed_in": "r²SCAN", "starting_structure": "a guess, made by putting other elements into another crystal's structure, and relaxing or resizing it with learned potentials"}, "values": {"largest_r_pm_per_V": 1.9, "largest_n3r_pm_per_V": 8.78, "largest_n3r_over_the_permittivity_along_the_field_pm_per_V": 1.31, "of_the_largest_r": {"light_polarised": "at θ = 59° from z and φ = 106° from x", "field": "at θ = 62° from z and φ = 79° from x", "electrons_part_pm_per_V": 0.92, "ions_part_pm_per_V": 0.98, "clamped_permittivity_along_the_field": 6.77, "vibrations_that_give_most": [{"frequency_cm-1": 277, "part_pm_per_V": 0.57, "kinetic_energy": "77% on O and 22% on As"}, {"frequency_cm-1": 223, "part_pm_per_V": 0.37, "kinetic_energy": "55% on O, 31% on Y and 14% on As"}]}, "of_the_largest_n3r_over_the_permittivity": {"light_polarised": "at θ = 66° from z and φ = 104° from x", "field": "at θ = 47° from z and φ = 72° from x", "refractive_index": 1.665, "r_pm_per_V": 1.87, "electrons_part_pm_per_V": 0.89, "ions_part_pm_per_V": 0.98, "clamped_permittivity_along_the_field": 6.58, "vibrations_that_give_most": [{"frequency_cm-1": 277, "part_pm_per_V": 0.41, "kinetic_energy": "77% on O and 22% on As"}]}, "r_pm_per_V": {"r42": -1.68, "r23": -1.66, "r33": 0.99, "r11": -0.93, "r13": 0.77, "r62": 0.58, "r21": -0.44, "r31": 0.31, "r53": 0.29, "r51": 0.25}, "electrons_parts_pm_per_V": {"r42": -0.85, "r23": -0.84, "r33": 0.33, "r11": -0.4, "r13": 0.13, "r62": 0.18}, "ions_parts_pm_per_V": {"r42": -0.82, "r23": -0.81, "r33": 0.65, "r11": -0.53, "r13": 0.64, "r62": 0.39}, "refractive_indices_for_light_polarised": {"at θ = 22° from z and φ = 0° from x": 1.647, "along b": 1.665, "at θ = 68° from z and φ = 180° from x": 1.681}}, "ground_state": {"method": "r²SCAN", "program": "dft", "energy_above_hull_meV_per_atom": 46, "magnetic_order": "none"}, "notes_on_the_results": {"notes": ["The electrons' response keeps r²SCAN's own gap, which is about 4.2 eV on its k-mesh, though a mesh can miss the band edges. The cell is clamped, as above its acoustic resonances, so the part that a piezoelectric strain adds is left out.", "The product n³r is largest for about the same light and field as r."]}, "run_times": {"this_property": ["r²SCAN DFPT Raman tensors and χ⁽²⁾ with their ground state (26 atoms, 18 k-points, further k-points of its own for the field's response): 2.4 min on 16 vCPUs (Intel Xeon).", "r²SCAN DFPT Γ-point phonons, permittivity and Born charges with their ground state (26 atoms, 24 k-points, further k-points of its own for the field's response): 2.3 min on 16 vCPUs (Intel Xeon).", "Together these used 76 vCPU-minutes."]}}